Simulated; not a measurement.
{"formula": "MgCd2(PO4)2", "space_group": "P-1", "property": "band gap", "method": {"name": "HSE06, without phonons or spin–orbit coupling, but for the values that name the coupling", "program": "dft", "known_error": "In our tests on crystals other than halides to which it gave 4 to 6 eV, HSE06 missed 14 measured band gaps by 0.4 eV on average, nearly always too narrow, and 28 edges of absorption by as much, either way."}, "notes": ["HSE06's band edges were sought on its k-mesh, at points where the ground state's bands lie at or near their edges, and where its own levels pointed to a narrower gap. So a place that symmetry doesn't fix is usually taken from those bands, and is only rough.", "Coordinates of k are in the reciprocal axes of the conventional cell."], "values": {"band_gap_eV": 4.85, "gap_type": "indirect", "valence_top_at": "near k = (0.38, 0.22, 0.4)", "conduction_bottom_at": "Γ", "least_direct_gap_eV": 4.99, "least_direct_gap_at": "Γ", "band_gap_with_spin_orbit_eV": 4.85}, "structure": {"cell": {"a": 4.832, "b": 5.586, "c": 6.66, "alpha": 74.23, "beta": 84.3, "gamma": 70.25}, "sites": [["Mg", "1a", 0, 0, 0], ["Cd", "2i", 0.2892, 0.284, 0.3212], ["P", "2i", 0.3704, 0.3205, 0.7908], ["O", "2i", 0.2099, 0.6036, 0.6714], ["O", "2i", 0.2249, 0.2369, 0.0031], ["O", "2i", 0.3111, 0.697, 0.1732], ["O", "2i", 0.3598, 0.1245, 0.6663]], "relaxed_in": "r²SCAN", "starting_structure": "a calculated one from the Open Quantum Materials Database"}, "ground_state": {"method": "r²SCAN", "program": "dft", "energy_above_hull_meV_per_atom": 32, "band_gap_eV": 3.71, "magnetic_order": "none"}, "notes_on_the_results": {"notes": ["Spin–orbit coupling doesn't change the gap in r²SCAN on this structure, and so is taken not to change HSE06's."]}, "run_times": {"this_property": ["HSE06 single point with band energies (13 atoms, 36 k-points, bands at 7 k-points): 15 s on 16 vCPUs (Intel Xeon).", "r²SCAN+SOC single point with band energies (13 atoms, 60 k-points, with a search for the band edges over many further k-points): 13 s on 16 vCPUs (Intel Xeon).", "Together these used 7.5 vCPU-minutes.", "Of these, the runs added for a study of the band edges with spin–orbit coupling (methods run: r²SCAN+SOC) used 3.5 vCPU-minutes.", "A calculation may also rest on runs that weren't added for it."]}}